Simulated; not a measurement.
{"formula": "CaCo2Si2", "space_group": "P4/nmm", "property": "relaxed structure and formation energy", "method": {"name": "r²SCAN", "program": "dft", "known_error": "On alloys and other crystals with few anions or none in our tests, it missed measured formation enthalpies by 0.05 eV per atom and volumes by 1.5% on average. Its competing phases and elements may have used any of our builds. Put on one zero, their energies agreed within 0.13 meV per atom in nine of ten, but about one magnetic run in fifty ended in another state."}, "notes": ["A learned potential took the relaxation's first steps, and DFT finished it. No distortion of lower symmetry was looked for, except any that an order of spins or orbitals brings, so the crystal may be unstable against one.", "The hull is built from a list of measured and predicted phases of these elements, in the same method. Most of those were relaxed by a learned potential and then loosely by DFT, which in a few left the potential's cell as it was.", "In our tests the cohesive energies of 22 transition metals missed by 0.4 eV per atom on average, and a compound carries its elements' errors in proportion.", "The states at the Fermi level are averaged over about 0.1 eV.", "A label such as Co1 counts that element's sites, in the structure's order.", "The formation energy is relative to fcc Ca, ferromagnetic fcc Co (lower in r²SCAN than its usual form) and diamond Si.", "r²SCAN puts the magnetic metals Cr, Fe and Co too low in energy beside many of their compounds, so one that has been made can seem unstable, most of all where that element is among its competing phases. In our tests, the formation energies of CoSb, Co₂P, Zr₂Co, HfCo₂, FeGe, FeSi and Cr₃Si lay about 0.1 to 0.2 eV per atom above measured ones, but those of Pt's alloys with Cr or Fe (CrPt₃, FePt, FePt₃ and Fe₃Pt) lay about as far below."], "structure": {"origin_choice": 2, "cell": {"a": 3.887, "c": 9.659}, "sites": [["Ca", "2c", 0.25, 0.25, 0.2498], ["Co", "2a", 0.75, 0.25, 0], ["Co", "2c", 0.25, 0.25, 0.6286], ["Si", "2b", 0.75, 0.25, 0.5], ["Si", "2c", 0.25, 0.25, 0.8785]], "relaxed_in": "r²SCAN", "before_relaxation": {"source": "a calculated one from the Alexandria database", "space_group": "P4/nmm", "origin_choice": 2, "cell": {"a": 3.943, "c": 9.587}, "sites": [["Ca", "2c", 0.25, 0.25, 0.2497], ["Co", "2a", 0.75, 0.25, 0], ["Co", "2c", 0.25, 0.25, 0.628], ["Si", "2b", 0.75, 0.25, 0.5], ["Si", "2c", 0.25, 0.25, 0.8773]]}}, "values": {"formation_energy_eV_per_atom": -0.448, "energy_above_hull_meV_per_atom": 99, "cohesive_energy_eV_per_atom": 4.62, "band_gap_eV": 0.0, "states_at_fermi_level_per_eV_per_atom": 0.58, "unenhanced_sommerfeld_coefficient_mJ_per_K2_per_mol_of_atoms": 1.37, "density_g_per_cm3": 4.87, "volume_Å3_per_atom": 14.59, "magnetic_order": "none", "dimensions_of_bonding": 3, "is_polar": false, "nearest_neighbours_Å": {"Co–Si": 2.27, "Ca–Co": 2.99}, "neighbours": {"Ca": "8 Co (4 at 2.99 and 4 at 3.10 Å) and 8 Si (4 at 3.01 and 4 at 3.10 Å) [1 more Si at 3.59 Å]", "Co1": "4 Si at 2.27 Å, 4 Co at 2.75 Å and 4 Ca at 3.10 Å", "Co2": "5 Si (4 at 2.31 and 1 at 2.41 Å) and 4 Ca at 2.99 Å", "Si1": "4 Co at 2.31 Å, 4 Si at 2.75 Å and 4 Ca at 3.10 Å [distorted cuboctahedron]", "Si2": "5 Co (4 at 2.27 and 1 at 2.41 Å) and 4 Ca at 3.01 Å [1 more Ca at 3.59 Å]"}, "shortest_distances_of_other_pairs_Å": {"Ca–Ca": 3.89}, "lowest_mixture_of_other_formulas": [{"formula": "Ca3Co4Si4", "space_group": "I-43m", "share_of_atoms": 0.733, "formation_energy_eV_per_atom": -0.506, "structure_is_by_analogy": true}, {"formula": "CoSi", "space_group": "P2_13", "share_of_atoms": 0.267, "formation_energy_eV_per_atom": -0.479, "structure_is_from": "the Materials Project"}], "energy_above_that_mixture_meV_per_atom": 50}, "notes_on_the_results": {"notes": ["The crystal lies 99 meV per atom above another structure of this formula, one from the Materials Project in space group I4/mmm. That structure has a formation energy of −0.547 eV per atom and 14.8 Å³ per atom, and is listed with 5 atoms in its primitive cell. On its own mesh of k-points, that structure's gap is zero in r²SCAN. The Materials Project or the COD lists a sample in that space group.", "No lower state came from starting with parallel or opposed spins."]}, "run_times": {"relaxation_and_ground_state": ["The learned potential PET-OMat, first guess at the structure, which DFT may not use (10 atoms): 10 s on 4 vCPUs (AMD EPYC).", "r²SCAN single point, 8 runs (10 atoms): from 9 s (64 k-points, spin-polarised) to 46 s (256 k-points, spin-polarised, light settings) on 4 vCPUs, summing to 2.9 min.", "r²SCAN single point, 7 runs (20 atoms, 128 k-points, spin-polarised, light settings): 13 to 28 s each on 16 vCPUs, summing to 2.5 min.", "r²SCAN relaxation (10 atoms, 256 k-points, 6 steps): 30 s on 4 vCPUs (Intel Xeon).", "r²SCAN single point with band energies (10 atoms, 294 k-points, bands at 160 k-points): 8 s on 16 vCPUs (Intel Xeon).", "Together these used 56 vCPU-minutes."]}}